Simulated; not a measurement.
{"formula": "Ag2AlGeTe4", "space_group": "Pmn2_1", "property": "electric field gradients and quadrupole couplings", "method": {"name": "r²SCAN+rVV10", "program": "dft", "known_error": "In our tests on 74 crystals, 83 quadrupole couplings of various elements lay typically 10% from the measured ones, and within 25% four times in five, though small ones can be far off."}, "notes": ["The gradients are for atoms at rest. Vzz is the tensor's principal value of largest size. A coupling is the size of eQVzz/h, for the isotope's tabulated quadrupole moment Q (Stone, IAEA, INDC(NDS)-0833, 2021). A site's number counts its element's sites in the structure's order.", "Spin–orbit coupling is left out, which can move the gradients at and beside Te. In our tests it moved some heavy elements' by next to nothing, and Bi's in Bi₂Se₃ by over half."], "caution": "Some of these results are doubtful; see the notes after them.", "values": {"sites": {"Ag": {"Vzz_1e21_V_per_m2": -2.93, "asymmetry": 0.6}, "Al": {"Vzz_1e21_V_per_m2": -0.57, "asymmetry": 0.16, "Vzz_axis": "along b", "isotope": "27Al", "quadrupole_coupling_size_MHz": 2.04, "highest_NQR_line_MHz": 0.608}, "Ge": {"Vzz_1e21_V_per_m2": 1.14, "asymmetry": 0.89, "isotope": "73Ge", "quadrupole_coupling_size_MHz": 5.39, "highest_NQR_line_MHz": 0.837}, "Te1": {"Vzz_1e21_V_per_m2": 30.6, "asymmetry": 0.75}, "Te2": {"Vzz_1e21_V_per_m2": -29.6, "asymmetry": 0.97}, "Te3": {"Vzz_1e21_V_per_m2": 31.6, "asymmetry": 0.54}}}, "structure": {"cell": {"a": 8.956, "b": 7.656, "c": 7.248}, "sites": [["Ag", "4b", 0.2498, 0.185, 0], ["Al", "2a", 0, 0.6585, 0.0132], ["Ge", "2a", 0, 0.3278, 0.523], ["Te", "2a", 0, 0.3431, 0.1469], ["Te", "2a", 0, 0.6584, 0.6498], ["Te", "4b", 0.2337, 0.8368, 0.123]], "relaxed_in": "r²SCAN+rVV10", "starting_structure": "a calculated one from the Alexandria database"}, "ground_state": {"method": "r²SCAN+rVV10", "program": "dft", "energy_above_hull_meV_per_atom": 71, "magnetic_order": "none"}, "notes_on_the_results": {"notes": ["By Löwdin's projections, Al's p orbital along the axis of Vzz holds 0.64 electrons, and the two across it 0.61 each on average. These counts move charge from anions to cations, so they compare only between sites with like neighbours, and to about 0.03 electron. In our tests an imbalance of under 0.2 electron followed the gradient poorly.", "At Ag, Ge, Te1, Te2 and Te3, a coarser mesh of k-points may change the gradient by up to a quarter, or by 0.04 × 10²¹ V/m² where it is small.", "Where the asymmetry is near 1, Vzz's sign and axis say little."]}, "run_times": {"this_property": ["r²SCAN+rVV10 single point with electric field gradients, 2 runs (16 atoms): 35 s (200 k-points) and 50 s (360 k-points) on 16 vCPUs (AMD EPYC).", "r²SCAN+rVV10 single point (16 atoms, 200 k-points): 51 s on 16 vCPUs (AMD EPYC).", "Together these used 36 vCPU-minutes."]}}